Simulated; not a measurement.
{"formula": "C9H9ClN2O2", "space_group": "P-1", "property": "band gap under pressure", "method": {"name": "r²SCAN+rVV10, from cells of slightly less and more volume with the shape and atoms relaxed, at 0 K", "program": "dft", "known_error": "In our tests of r²SCAN on nine mostly stiff crystals without moments, the gap's dE/d ln V was on average 1.0 eV from the measured one and its dE/dP 7 meV per GPa, though a soft crystal's error per GPa can be many times that."}, "notes": ["Its molecules, chains or layers are only weakly bound to one another, so the modulus, and any slope per GPa, is rough.", "The remaining notes are on the crystal's structure and ground state.", "In a crystal of molecules, the gap in r²SCAN+rVV10 was typically 35 to 45% narrower than by G₀W₀ in our tests."], "structure": {"cell": {"a": 6.885, "b": 7.263, "c": 9.334, "alpha": 69.37, "beta": 88.15, "gamma": 88.46}, "sites": [["C", "2i", 0.0969, 0.0952, 0.2944], ["C", "2i", 0.1671, 0.1407, 0.1377], ["C", "2i", 0.1941, 0.3359, 0.042], ["C", "2i", 0.2257, -0.0003, 0.0725], ["C", "2i", 0.2408, 0.4341, 0.5665], ["C", "2i", 0.2623, 0.3843, 0.8927], ["C", "2i", 0.2847, 0.226, 0.8338], ["C", "2i", 0.341, 0.5815, 0.8211], ["C", "2i", 0.3738, 0.0965, 0.6328], ["H", "2i", 0.1002, 0.9387, 0.3691], ["H", "2i", 0.1388, 0.5144, 0.6149], ["H", "2i", 0.1694, 0.3898, 0.4815], ["H", "2i", 0.1707, 0.4502, 0.0908], ["H", "2i", 0.252, 0.0181, 0.6104], ["H", "2i", 0.2922, 0.6859, 0.8783], ["H", "2i", 0.3609, 0.5301, 0.5112], ["H", "2i", 0.4563, 0.1629, 0.5261], ["H", "2i", 0.4637, -0.0082, 0.7184], ["O", "2i", 0.0349, 0.2203, 0.3451], ["O", "2i", 0.4607, 0.6304, 0.7159], ["N", "2i", 0.2807, 0.0362, 0.9307], ["N", "2i", 0.307, 0.255, 0.6851], ["Cl", "2i", 0.2256, 0.751, 0.1879]], "relaxed_in": "r²SCAN+rVV10", "starting_structure": "a measured one from the Crystallography Open Database"}, "values": {"gap_slope_with_pressure_meV_per_GPa": -91.1, "gap_slope_with_log_volume_eV": 1.28, "least_direct_gap_slope_with_log_volume_eV": 1.03, "hydrostatic_bulk_modulus_GPa": 14.0}, "ground_state": {"method": "r²SCAN+rVV10", "program": "dft", "energy_above_hull_meV_per_atom": 315, "band_gap_eV": 2.61, "magnetic_order": "none"}, "notes_on_the_results": {"notes": ["With 2% less and more volume (steps of 0.02 in ln V), and the shape and atoms relaxed, the pressure changes by +0.30 and −0.26 GPa, which is a bulk modulus of 14.0 GPa. Each 1% of volume changes a by 0.56%, b by 0.28% and c by 0.18%, and the angles too.", "The r²SCAN+rVV10 gap changes by −26 meV when squeezed and by +25 meV when stretched, so dE/d ln V is 1.28 eV and dE/dP is −91.1 meV per GPa.", "The least direct gap changes by −21 meV when squeezed and by +20 meV when stretched, so its dE/d ln V is 1.03 eV and its dE/dP is −73.7 meV per GPa.", "The remaining notes are on the crystal's structure and ground state.", "Its volume ends 7% smaller than in the measured structure from which it began. The calculation leaves out thermal and zero-point expansion."]}, "run_times": {"this_property": ["r²SCAN+rVV10 relaxation in a fixed cell, 11 runs (46 atoms, 96 k-points): from 14 s (1 step) to 77 s (10 steps) on 16 vCPUs, summing to 8.3 min.", "r²SCAN+rVV10 single point with band energies, 3 runs (46 atoms, 24 k-points, bands at 54 k-points): 7 to 10 s each on 16 vCPUs (AMD EPYC), summing to 26 s.", "Together these used 2.3 vCPU-hours."]}}